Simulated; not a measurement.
{"formula": "Cs2KV2F7", "space_group": "I4/mmm", "property": "refractive index and optical absorption", "method": {"name": "r²SCAN+U by independent particles, moved to HSE06's gap, without excitons, local fields, phonons or spin–orbit coupling", "program": "dft", "known_error": "We have no test on magnets, and in our tests on 54 other crystals with direct gaps over 1.2 eV, it missed the refractive index measured below the gap by 3% on average."}, "notes": ["In a magnet one shift for all transitions is crude, and those within an ion's own shell, which colour many such crystals, are missing.", "The onsets share the error of HSE06's gap. In our tests on 44 magnetic insulators of 3d metals, HSE06 missed the measured gap, mostly an edge of absorption, by 0.7 eV on average, and was usually too wide.", "The remaining notes are on the crystal's structure and ground state.", "In our tests on five chlorides and bromides, the gap in r²SCAN with a U was up to 1.5 eV too narrow. We have tested no fluoride, whose gap may be several eV too narrow.", "r²SCAN+U can choose the wrong magnetic order, or give one to a crystal that really has none."], "caution": "Some of these results are doubtful; see the notes after them.", "values": {"refractive_index_at_long_wavelengths": 1.56, "electronic_permittivity": 2.43, "refractive_index_at_589_nm": 1.57, "refractive_index_at_589_nm_by_polarisation": {"across c": 1.57, "along c": 1.58}, "birefringence_at_long_wavelengths": 0.005, "birefringence_at_589_nm": 0.006, "abbe_number": 60, "onset_of_direct_absorption_at_1_per_μm_eV": 4.34, "onset_above_band_gap_eV": 0.71, "onset_of_direct_absorption_at_10_per_μm_eV": 5.73, "direct_absorption_at_589_nm_per_μm": 0, "efficiency_of_an_ideal_solar_cell_0.5_μm_thick_by_direct_absorption_percent": 0.0}, "structure": {"cell": {"a": 4.211, "c": 23.027}, "sites": [["Cs", "4e", 0, 0, 0.1843], ["K", "2a", 0, 0, 0], ["V", "4e", 0, 0, 0.4104], ["F", "2b", 0, 0, 0.5], ["F", "4e", 0, 0, 0.3197], ["F", "8g", 0, 0.5, 0.0869]], "relaxed_in": "r²SCAN+U (U = 1 eV on V)", "starting_structure": "a calculated one from the Alexandria database"}, "ground_state": {"method": "r²SCAN+U", "program": "dft", "energy_above_hull_meV_per_atom": 8, "magnetic_order": "antiferromagnetic"}, "notes_on_the_results": {"notes": ["Every transition is moved up by 0.79 eV, which makes the least direct gap 3.63 eV, as in HSE06. That is also its band gap.", "The transition across r²SCAN+U's least direct gap is forbidden or nearly so: its Kane energy 2|p|²/m is under 0.01 eV. No transition at that point up to 3.0 eV higher has a mean Kane energy of 1 eV.", "Direct absorption that is under 1 per μm, but can still matter in a thick piece, begins at the least direct gap of 3.63 eV.", "Some polarisation reaches 1 per μm at 4.27 eV, and at 4.45 eV all of them do, a spread of 0.18 eV. By axis, it is first reached at 4.45 eV across c and 4.27 eV along c.", "Up to 11 eV, the mean ε₂, smoothed by 0.1 eV, has peaks of 0.26 at 4.6 eV and 0.84 at 5.8 eV.", "The order of its spins splits polarisations that the given structure makes alike, so the spread of the onsets is unsure, and the birefringence may owe something to that order.", "The remaining notes are on the crystal's structure and ground state.", "The lowest calculated mixture of competing phases rests on the fitted energy of V, with which that metal's compounds are usually off by 0.1 eV for each of its atoms, and seldom by over 0.3. Alloys and other metal-rich compounds of V are left out in r²SCAN+U, and one of them might lower the mixture."]}, "run_times": {"this_property": ["HSE06 single point with band energies (24 atoms, 20 k-points, bands at 4 k-points, spin-polarised): 48 s on 16 vCPUs (Intel Xeon).", "r²SCAN+U single point with independent-particle optics (24 atoms, 100 k-points, 205 bands, k·p interpolation between the k-points, spin-polarised): 75 s on 16 vCPUs (Intel Xeon).", "r²SCAN+U single point with independent-particle optics (24 atoms, 100 k-points, 1 k-point for the optics, 61 empty bands, spin-polarised): 51 s on 16 vCPUs (Intel Xeon).", "Together these used 46 vCPU-minutes."]}}